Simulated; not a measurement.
{"formula": "Fe7Nb(PO4)12", "space_group": "P1", "property": "relaxed structure and formation energy", "method": {"name": "r²SCAN+U (U = 2.5 eV on Fe)", "program": "dft", "known_error": "On oxides and halides with a U in our tests, it missed measured formation enthalpies by 0.03 eV per atom and volumes by 1% on average. Its competing phases and elements may have used any of our builds. Put on one zero, their energies agreed within 0.13 meV per atom in nine of ten, but about one magnetic run in fifty ended in another state."}, "notes": ["DFT took every step of the relaxation. No distortion of lower symmetry was looked for, except any that an order of spins or orbitals brings, so the crystal may be unstable against one.", "The hull is built from a list of measured and predicted phases of these elements, in the same method. Most of those were relaxed by a learned potential and then loosely by DFT, which in a few left the potential's cell as it was.", "The energies of the metals with a U, and of O₂, F₂ and Cl₂, each have a shift that is fitted to measured formation enthalpies.", "A label such as Fe1 counts that element's sites, in the structure's order.", "The formation energy is relative to Fe's fitted energy, bcc Nb, black P (measured enthalpies usually start from red P or else from white P, which lies higher) and O₂'s fitted energy.", "r²SCAN+U can choose the wrong magnetic order, or give one to a crystal that really has none."], "caution": "Some of these results are doubtful; see the notes after them.", "structure": {"cell": {"a": 8.512, "b": 8.646, "c": 11.984, "alpha": 89.64, "beta": 90.32, "gamma": 90.1}, "sites": [["Fe", "1a", 0, 0, 0], ["Fe", "1a", 0.0061, 0.4393, 0.7676], ["Fe", "1a", 0.5072, 0.498, 0.9955], ["Fe", "1a", 0.5052, 0.9444, 0.7575], ["Fe", "1a", 0.5035, 0.4445, 0.49], ["Fe", "1a", 0.5009, 0.9886, 0.2546], ["Fe", "1a", 1.0023, 0.5015, 0.2707], ["Nb", "1a", 1.0029, 0.9368, 0.4992], ["P", "1a", 0.1405, 0.3536, 0.0294], ["P", "1a", 0.142, 0.0924, 0.7394], ["P", "1a", 0.215, 0.2201, 0.379], ["P", "1a", 0.2825, 0.7151, 0.373], ["P", "1a", 0.3562, 0.8595, 0.0169], ["P", "1a", 0.3643, 0.5715, 0.7278], ["P", "1a", 0.637, 0.0791, 0.5203], ["P", "1a", 0.6554, 0.3583, 0.2329], ["P", "1a", 0.7186, 0.2171, 0.8837], ["P", "1a", 0.7911, 0.7214, 0.8703], ["P", "1a", 0.8615, 0.574, 0.5258], ["P", "1a", 0.8627, 0.8475, 0.2331], ["O", "1a", 0.0455, 0.0444, 0.8397], ["O", "1a", 0.0546, 0.4696, 0.1048], ["O", "1a", 0.1122, 0.3928, 0.9082], ["O", "1a", 0.1029, 0.9817, 0.6413], ["O", "1a", 0.1053, 0.185, 0.0568], ["O", "1a", 0.1011, 0.2555, 0.7005], ["O", "1a", 0.0786, 0.1356, 0.4364], ["O", "1a", 0.1555, 0.3395, 0.2966], ["O", "1a", 0.1902, 0.8358, 0.4417], ["O", "1a", 0.1814, 0.8612, -0.0124], ["O", "1a", 0.1878, 0.558, 0.7057], ["O", "1a", 0.1721, 0.6498, 0.2823], ["O", "1a", 0.3139, 0.384, 0.0616], ["O", "1a", 0.3179, 0.0818, 0.7651], ["O", "1a", 0.3177, 0.1052, 0.3175], ["O", "1a", 0.3207, 0.29, 0.4701], ["O", "1a", 0.3419, 0.5952, 0.4556], ["O", "1a", 0.4178, 0.7915, 0.3115], ["O", "1a", 0.4049, 0.6926, 0.0429], ["O", "1a", 0.4009, 0.7438, 0.7142], ["O", "1a", 0.3917, 0.9659, 0.1142], ["O", "1a", 0.4036, 0.5189, 0.8472], ["O", "1a", 0.4513, 0.9135, 0.9155], ["O", "1a", 0.463, 0.4714, 0.6512], ["O", "1a", 0.5278, 0.9949, 0.5995], ["O", "1a", 0.6197, 0.4616, 0.1333], ["O", "1a", 0.562, 0.4173, 0.3326], ["O", "1a", 0.5988, 0.0255, 0.4019], ["O", "1a", 0.6024, 0.1914, 0.2116], ["O", "1a", 0.6249, 0.2544, 0.5243], ["O", "1a", 0.5762, 0.2913, 0.9406], ["O", "1a", 0.6618, 0.1036, 0.7953], ["O", "1a", 0.6868, 0.6059, 0.9307], ["O", "1a", 0.6877, 0.5859, 0.4971], ["O", "1a", 0.6953, 0.8057, 0.7786], ["O", "1a", 0.6941, 0.8868, 0.1997], ["O", "1a", 0.8094, 0.0371, 0.5471], ["O", "1a", 0.8332, 0.3531, 0.2557], ["O", "1a", 0.8063, 0.1348, 0.9798], ["O", "1a", 0.8192, 0.3384, 0.8265], ["O", "1a", 0.8476, 0.8387, 0.9562], ["O", "1a", 0.932, 0.6432, 0.8175], ["O", "1a", 0.8629, 0.6681, 0.2297], ["O", "1a", 0.9232, 0.7377, 0.553], ["O", "1a", 0.9001, 0.8956, 0.3538], ["O", "1a", 0.8861, 0.4664, 0.6253], ["O", "1a", 0.9613, 0.5067, 0.4318], ["O", "1a", 0.9768, 0.9272, 0.1554]], "relaxed_in": "r²SCAN+U (U = 2.5 eV on Fe)", "before_relaxation": {"source": "a calculated one from the Materials Project", "space_group": "P1", "cell": {"a": 8.806, "b": 8.835, "c": 12.309, "alpha": 90.13, "beta": 90, "gamma": 90.17}, "sites": [["Fe", "1a", 0, 0, 0], ["Fe", "1a", 0.0011, 0.4257, 0.7618], ["Fe", "1a", 0.4975, 0.4973, 0.9997], ["Fe", "1a", 0.4986, 0.927, 0.7626], ["Fe", "1a", 0.4996, 0.4265, 0.5001], ["Fe", "1a", 0.5015, 0.9953, 0.2634], ["Fe", "1a", 0.999, 0.5008, 0.2616], ["Nb", "1a", 0.9961, 0.9275, 0.4991], ["P", "1a", 0.1385, 0.357, 0.0257], ["P", "1a", 0.141, 0.0718, 0.7392], ["P", "1a", 0.2177, 0.2136, 0.3796], ["P", "1a", 0.2834, 0.7103, 0.3795], ["P", "1a", 0.3571, 0.8562, 0.0251], ["P", "1a", 0.3593, 0.5688, 0.7372], ["P", "1a", 0.6341, 0.0677, 0.5268], ["P", "1a", 0.6378, 0.3566, 0.2363], ["P", "1a", 0.7186, 0.2121, 0.8814], ["P", "1a", 0.78, 0.7129, 0.8817], ["P", "1a", 0.8592, 0.5651, 0.525], ["P", "1a", 0.8593, 0.8563, 0.2336], ["O", "1a", 0.068, 0.0185, 0.845], ["O", "1a", 0.0678, 0.4587, 0.1128], ["O", "1a", 0.074, 0.4051, 0.915], ["O", "1a", 0.0761, 0.9703, 0.6451], ["O", "1a", 0.102, 0.1891, 0.0461], ["O", "1a", 0.1025, 0.237, 0.7144], ["O", "1a", 0.1094, 0.1093, 0.4459], ["O", "1a", 0.1182, 0.3199, 0.3126], ["O", "1a", 0.1801, 0.806, 0.4556], ["O", "1a", 0.1833, 0.871, 0.0195], ["O", "1a", 0.1856, 0.5518, 0.7385], ["O", "1a", 0.1867, 0.6183, 0.2992], ["O", "1a", 0.3127, 0.3735, 0.0246], ["O", "1a", 0.3136, 0.0529, 0.7424], ["O", "1a", 0.3143, 0.1169, 0.3032], ["O", "1a", 0.3148, 0.3026, 0.4615], ["O", "1a", 0.3773, 0.605, 0.4513], ["O", "1a", 0.3888, 0.8138, 0.3149], ["O", "1a", 0.3968, 0.6888, 0.0447], ["O", "1a", 0.3967, 0.737, 0.7182], ["O", "1a", 0.4224, 0.9575, 0.1148], ["O", "1a", 0.4259, 0.5177, 0.8468], ["O", "1a", 0.4279, 0.9088, 0.9173], ["O", "1a", 0.4317, 0.4679, 0.6499], ["O", "1a", 0.5605, 0.967, 0.6121], ["O", "1a", 0.569, 0.4593, 0.1495], ["O", "1a", 0.5722, 0.4023, 0.3476], ["O", "1a", 0.5782, 0.0225, 0.4133], ["O", "1a", 0.5995, 0.189, 0.2157], ["O", "1a", 0.6044, 0.2367, 0.5454], ["O", "1a", 0.6144, 0.3144, 0.9491], ["O", "1a", 0.6201, 0.1072, 0.8112], ["O", "1a", 0.6822, 0.6187, 0.9602], ["O", "1a", 0.6852, 0.5546, 0.5212], ["O", "1a", 0.6846, 0.8046, 0.8004], ["O", "1a", 0.6866, 0.8755, 0.2282], ["O", "1a", 0.8101, 0.0434, 0.5319], ["O", "1a", 0.8113, 0.3759, 0.2389], ["O", "1a", 0.8145, 0.1207, 0.9627], ["O", "1a", 0.8165, 0.3056, 0.8026], ["O", "1a", 0.8777, 0.8174, 0.9528], ["O", "1a", 0.8843, 0.6103, 0.8141], ["O", "1a", 0.8987, 0.6897, 0.2122], ["O", "1a", 0.9011, 0.7352, 0.5468], ["O", "1a", 0.916, 0.8996, 0.3496], ["O", "1a", 0.9258, 0.4651, 0.6136], ["O", "1a", 0.9259, 0.5214, 0.4143], ["O", "1a", 0.9383, 0.9611, 0.1524]]}}, "values": {"formation_energy_eV_per_atom": -1.987, "energy_above_hull_meV_per_atom": 155, "band_gap_eV": 0.0, "states_at_fermi_level_per_eV_per_atom": 0.24, "unenhanced_sommerfeld_coefficient_mJ_per_K2_per_mol_of_atoms": 0.55, "density_g_per_cm3": 3.06, "volume_Å3_per_atom": 12.97, "magnetic_order": "ferrimagnetic", "kind_of_order_is_decided_in_this_method": false, "net_moment_μB_per_formula_unit": 3.31, "dimensions_of_bonding": 3, "is_polar": true, "nearest_neighbours_Å": {"P–O": 1.51, "Fe–O": 1.93, "Nb–O": 1.94}, "neighbours": {"Fe1, Fe2, Fe3, Fe4, Fe5 and Fe6": "6 O at 1.93 to 2.08 Å [FeO₆ octahedron, angles 81 to 102°]", "Fe7": "6 O at 1.93 to 2.06 Å [FeO₆ octahedron, angles 84 to 97°]", "Nb": "6 O at 1.94 to 1.98 Å [NbO₆ octahedron]", "P1, P2, P3, P4, P5, P6, P7, P8, P9, P10, P11 and P12": "4 O at 1.51 to 1.55 Å", "O1, O2, O3, O5, O6, O8, O10, O11, O12, O13, O14, O15, O16, O17, O18, O19, O20, O21, O22, O23, O24, O25, O26, O27, O28, O29, O30, O31, O32, O33, O34, O35, O36, O38, O39, O40, O41, O42, O43, O46, O47 and O48": "1 P at 1.51 to 1.55 Å and 1 Fe at 1.93 to 2.08 Å (P–O–Fe 136 to 165°)", "O4, O7, O9, O37, O44 and O45": "1 P at 1.53 to 1.55 Å and 1 Nb at 1.94 to 1.98 Å (P–O–Nb 146 to 165°)"}, "lowest_mixture_of_other_formulas": [{"formula": "Fe4(P2O7)3", "space_group": "P2_1/c", "share_of_atoms": 0.76, "formation_energy_eV_per_atom": -2.243, "structure_is_from": "the Materials Project"}, {"formula": "FeNb3(PO4)6", "space_group": "R3", "share_of_atoms": 0.167, "formation_energy_eV_per_atom": -2.632, "structure_is_from": "the Materials Project"}, {"formula": "O2", "share_of_atoms": 0.073}], "energy_above_that_mixture_meV_per_atom": 155}, "notes_on_the_results": {"notes": ["The states at the Fermi level are averaged over about 0.1 eV. Its bands overlap so little that this average may be what gives it most of them, so they and the Sommerfeld coefficient are only rough.", "The crystal's relaxation moved far from the starting structure.", "Through its 6 O, each Fe shares corners with 6 P. Through its 6 O, Nb shares corners with 6 P. Through its 4 O, each P shares corners with 3 to 4 Fe and 0 to 1 Nb.", "Started from a learned potential's guess instead, DFT ends with 3 of the 68 atoms over 0.15 Å from the places that are given, by up to 0.20 Å for O. That is 63 meV lower for all 68 atoms together, though on another k-mesh.", "No other structure of this formula was found to lie lower.", "The magnetic order is undecided, since the lowest states are too close to rank with confidence.", "Occupations of the d shells' natural orbitals, out of 1 for each spin, with U = 2.5 eV on Fe: Fe1, majority 0.99 × 3, 0.98, 0.95 and minority 0.22 × 2, 0.10, 0.09 × 2; Fe2, majority 0.99 × 3, 0.98, 0.95 and minority 0.23, 0.21, 0.10 × 2, 0.09; Fe3, majority 0.99 × 5 and minority 0.21, 0.20, 0.12, 0.10, 0.09; Fe4, majority 0.99 × 4, 0.98 and minority 0.21, 0.20, 0.11, 0.10, 0.09. Other sites are left out.", "The electrons with a U may settle in several states, and this is the lowest that a search found in this cell.", "It has no gap, as the valence and conduction bands overlap, by at least 0.03 eV.", "The crystal comes out as a metal with its U, which suits insulators: a U favours moments, and an order of charges or orbitals that would open a gap can be missed."]}, "run_times": {"relaxation_and_ground_state": ["The learned potential PET-OMat, first guess at the structure, which DFT may not use (68 atoms): 47 s on 4 vCPUs (Intel Xeon).", "r²SCAN+U single point, 157 runs: from 33 s (68 atoms, 8 k-points, spin-polarised, light settings) to 31 min (136 atoms, 64 k-points, spin-polarised) on 16 vCPUs, summing to 13 h.", "r²SCAN+U search for the lowest filling of the orbitals, 4 runs (68 atoms, 4 k-points, spin-polarised, light settings): 59 s to 3.1 min each on 16 vCPUs (Intel Xeon), summing to 7.6 min.", "r²SCAN+U relaxation, 18 runs (spin-polarised): from 6.5 min (68 atoms, 18 k-points, 8 steps) to 48 min (136 atoms, 30 k-points, 14 steps) on 16 vCPUs (Intel Xeon), summing to 6.8 h.", "r²SCAN+U single point with band energies, 3 runs (68 atoms, 128 k-points, spin-polarised): from 11 min (bands at 52 k-points) to 13 min (bands at 154 k-points) on 16 vCPUs (Intel Xeon), summing to 35 min.", "Together these used 327 vCPU-hours."]}}